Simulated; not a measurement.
{"formula": "RbNaMgP2O7", "space_group": "Cmc2_1", "property": "lattice thermal conductivity", "of": {"temperature_K": 300}, "method": {"name": "harmonic phonons by finite displacements in r²SCAN", "program": "Our DFT code for the forces and phonopy 4.13 for the interpolation, with our own scripts for the force constants and sums", "known_error": "In our tests of r²SCAN, 11 of 136 crystals with a measured structure had an imaginary mode, and in 7 crystals whose lowest mode was at 20i to 73i cm⁻¹, VASP's lay within 9 cm⁻¹ of it."}, "notes": ["Wavevectors q are in the reciprocal axes of the conventional cell. After ≡ comes the shortest equivalent one.", "The remaining notes are on the crystal's structure and ground state.", "A real form can lie above another if it is made at high pressure or temperature. DFT can also misrank two forms, as r²SCAN puts rutile above anatase, and hcp Co above bcc.", "The gap in r²SCAN is typically 20 to 30% too narrow, by our tests."], "caution": "Some of these results are doubtful; see the notes after them.", "values": {"conductivity_W_per_m_K": null}, "structure": {"cell": {"a": 5.263, "b": 14.444, "c": 9.746}, "sites": [["Rb", "4a", 0, 0.1011, 0], ["Na", "4a", 0, 0.3611, 0.1942], ["Mg", "4a", 0, 0.1874, 0.4302], ["P", "4a", 0, 0.285, 0.7369], ["P", "4a", 0, 0.4445, 0.9092], ["O", "4a", 0, 0.2725, 0.5835], ["O", "4a", 0, 0.3963, 0.7566], ["O", "4a", 0, 0.4538, 0.38], ["O", "8b", 0.2369, 0.409, 0.9828], ["O", "8b", 0.2404, 0.2489, 0.8049]], "relaxed_in": "r²SCAN", "starting_structure": "a calculated one from the Materials Cloud three-dimensional crystals database, as copied in the data set Massive Atomic Diversity"}, "ground_state": {"method": "r²SCAN", "program": "our DFT code", "energy_above_hull_meV_per_atom": 6, "magnetic_order": "none"}, "notes_on_the_results": {"notes": ["No conductivity was calculated, since the Boltzmann equation needs every phonon to be real.", "There are imaginary modes at 4 of the 6 wavevectors that were calculated. The lowest calculated mode is 69i cm⁻¹ at the zone-boundary point q = (1, 0, 0) ≡ (0, 1, 0). It has 92% of its kinetic energy on O. O moves furthest. So the crystal would distort at 0 K, unless zero-point motion prevents it. Heat can make such a structure stable, which harmonic phonons can't show.", "The remaining notes are on the crystal's structure and ground state.", "The crystal lies 6 meV per atom above another structure of this formula, a measured one (COD 4127085) in space group Pna2_1."]}, "run_times": {"this_property": ["Our DFT code, r²SCAN single point (24 atoms, 48 k-points): 22 s on 4 vCPUs (AMD EPYC).", "Our DFT code, r²SCAN single point, 182 runs: from 8 s (24 atoms, 48 k-points) to 32 s (48 atoms, 24 k-points) on 16 vCPUs, summing to 56 min.", "Our DFT code, r²SCAN DFPT permittivity and Born charges with their ground state (24 atoms, 45 k-points, further k-points of its own for the field's response): 19 s on 16 vCPUs (Intel Xeon).", "phonopy, phonon spectrum and thermal properties from given force constants (24 atoms): 15 s on 4 vCPUs (Intel Xeon).", "phonopy, phonon density of states from given force constants (24 atoms): 5 s on 4 vCPUs (Intel Xeon).", "Together these used 15 vCPU-hours."]}}